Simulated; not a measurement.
{"formula": "AgBiO2", "space_group": "C2/m", "property": "orbital make-up of the electronic states", "method": {"name": "r²SCAN, with Löwdin's projections of the states", "program": "our DFT code", "known_error": "In our tests on 61 crystals, our DFT code and VASP agreed within 0.05 eV on a centre and 1 point on a share nine times in ten, but another choice of orbitals often changes a share by 10 to 60% of itself, and typically moves a centre by 0.1 eV, or by 0.3 for an early metal's d and 0.7 for a metal's p."}, "notes": ["Our DFT code projects the states on free atoms' orbitals, made orthogonal by Löwdin's method, and our own script averages over energy, so counts and shares are approximate.", "A shell's centre is the mean energy of the middle 80% of its filled states, over all its element's atoms, and its marks are the means around their 10% and 90% points. Its count includes its share of the bonds, so a formally empty shell has one too.", "What a shell has below the lowest energy that is counted, as in the 2s bands of N, O and F, is left out, so its count can be short.", "Energies are from the valence-band top, and states are counted down to −12 eV, or −17 for Bi 6s. A shell may have gaps between its marks, so its centre is a mean and needn't be a level. Weight in a distant band can pull a mark far out, and the centre too.", "The shares of the highest filled and the lowest empty state are means over any states that are degenerate with them. Those within 0.3 eV can differ, since a flatter band nearby can outweigh that state.", "The rest of the states lies in shells that aren't named, such as most elements' outer s, or in no orbital, as between the atoms. Most metals' empty p shells aren't projected on, so their neighbours' counts and shares take in part of that weight.", "These states are calculated without spin–orbit coupling, which would split Bi 6p.", "The remaining notes are on the crystal's structure and ground state.", "r²SCAN puts Cu's and Ag's filled d levels too high, so such a compound's gap is typically 0.8 to 1.5 eV too narrow, and can close.", "With spin–orbit coupling a gap in r²SCAN is usually too narrow, so it needn't be nearer the real one than the gap without."], "caution": "The crystal's structure or ground state is in some doubt; see the notes after the results.", "values": {"filled_shells": {"Ag 4d": {"electrons_per_atom": 9.7, "centre_eV": -2.64, "lower_mark_eV": -4.2, "upper_mark_eV": -1.1}, "Bi 6s": {"electrons_per_atom": 1.7, "centre_eV": -8.45, "lower_mark_eV": -10.0, "upper_mark_eV": -1.1}, "Bi 6p": {"electrons_per_atom": 1.4, "centre_eV": -3.7, "lower_mark_eV": -5.4, "upper_mark_eV": -1.0}, "O 2p": {"electrons_per_atom": 5.0, "centre_eV": -2.84, "lower_mark_eV": -5.8, "upper_mark_eV": -0.6}}, "shares_within_0.3_eV_of_the_valence_band_top_percent": {"O 2p": 60, "Ag 4d": 18, "Bi 6s": 10, "Bi 6p": 6, "the rest": 6}, "shares_within_0.3_eV_of_the_conduction_band_bottom_percent": {"Bi 6p": 55, "O 2p": 10, "Bi 6s": 3, "Ag 4d": 2, "the rest": 30}, "shares_of_the_highest_filled_state_percent": {"O 2p": 68, "Ag 4d": 12, "Bi 6s": 11, "Bi 6p": 7, "the rest": 1}, "shares_of_the_lowest_empty_state_percent": {"Bi 6p": 58, "O 2p": 7, "Bi 6s": 4, "the rest": 31}}, "structure": {"cell": {"a": 12.486, "b": 3.522, "c": 6.773, "beta": 97.21}, "sites": [["Ag", "2a", 0, 0, 0], ["Ag", "2d", 0, 0.5, 0.5], ["Bi", "4i", 0.246, 0, 0.7359], ["O", "4i", 0.1572, 0, 0.1377], ["O", "4i", 0.335, 0, 0.4868]], "relaxed_in": "r²SCAN", "starting_structure": "a calculated one from the Alexandria database"}, "ground_state": {"method": "r²SCAN", "program": "our DFT code", "energy_above_hull_meV_per_atom": 51, "magnetic_order": "none"}, "notes_on_the_results": {"notes": ["The remaining notes are on the crystal's structure and ground state.", "Another structure of this formula, one from the Materials Project in space group P2_1/m, lies 38 meV per atom below the crystal."]}, "run_times": {"this_property": ["Our DFT code, r²SCAN single point with density of states (8 atoms, 256 k-points, 2,304-point k-mesh for the density of states): 38 s on 16 vCPUs (Intel Xeon)."]}}